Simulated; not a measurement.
{"formula": "RbMnPaO5", "space_group": "Cc", "property": "effective masses", "method": {"name": "r²SCAN+U without spin–orbit coupling or phonons, as the bare bands' conductivity masses, averaged over each edge's carriers at 300 K", "program": "The DFT code and BoltzTraP2 26.3.1"}, "notes": ["A carrier's mass is the harmonic mean over directions.", "The distance to the next band is the least at one k-point, among the states within 0.1 eV of the edge.", "A density-of-states mass is that of one band with both spins which would hold as many carriers.", "The moments are held in their order, which a real crystal may have lost at 300 K. Another order, even of nearly the same energy, can halve or double a heavy mass.", "These masses can depend strongly on the U, and with the same U two codes differed by a quarter in one of our tests. Real carriers in such a crystal may hop as small polarons, which are left out.", "In reality an actinide's 5f bands are much changed by spin–orbit coupling and by correlation, which are left out, so the figures for any edge that is made of them are only a rough guide.", "Coordinates of k are in the reciprocal axes of the conventional cell.", "The remaining notes are on the crystal's structure and ground state.", "Few compounds of Pa have been made, so a missing competing phase is likelier than usual.", "In our tests on oxides, the gap in r²SCAN with a U missed measured ones by 0.5 eV on average, and was about as often too wide as too narrow.", "r²SCAN+U can choose the wrong magnetic order, or give one to a crystal that really has none.", "With a U, an order of the d orbitals can distort a crystal far more than it really does."], "caution": "Some of these results are doubtful; see the notes after them.", "values": {"electron_mass_mₑ": 4.8, "electron_masses_by_direction_mₑ": {"normal to the bc plane": 2.8, "along b": 4.4, "along c": 21}, "electron_density_of_states_mass_mₑ": 5.1, "effective_density_of_conduction_states_at_300_K_per_cm3": 2.9e+20, "conduction_bottom_at": "near k = (0.41, 0, 0)", "distance_to_the_next_conduction_band_of_its_spin_eV": 0.0, "distance_to_the_conduction_bottom_of_the_other_spin_eV": 1.56, "hole_mass_mₑ": 6.1, "hole_masses_by_direction_mₑ": {"at 10° from c": 4.2, "along b": 7.6, "at 10° from the normal to the bc plane": 7.9}, "hole_density_of_states_mass_mₑ": 5.3, "effective_density_of_valence_states_at_300_K_per_cm3": 3.1e+20, "valence_top_at": "zone-boundary point k = (0, 1, 0)", "distance_to_the_next_valence_band_of_its_spin_eV": 0.15, "distance_to_the_valence_top_of_the_other_spin_eV": 1.15}, "structure": {"cell": {"a": 7.616, "b": 10.145, "c": 7.977, "beta": 117.64}, "sites": [["Rb", "4a", 0, 0.1658, 0], ["Mn", "4a", 0.0082, 0.189, 0.4979], ["Pa", "4a", 0.0055, 0.4977, 0.7409], ["O", "4a", 0.013, 0.4311, 0.9949], ["O", "4a", 0.0795, 0.2985, 0.3693], ["O", "4a", 0.2037, 0.069, 0.6199], ["O", "4a", 0.3169, 0.4202, 0.8582], ["O", "4a", 0.4155, 0.1958, 0.1133]], "relaxed_in": "r²SCAN+U (U = 1.7 eV on Mn)", "starting_structure": "a calculated one from the Alexandria database"}, "ground_state": {"method": "r²SCAN+U", "program": "dft", "energy_above_hull_meV_per_atom": 203, "magnetic_order": "ferromagnetic"}, "notes_on_the_results": {"notes": ["The gap of these bands, 0.91 eV, is well under HSE06's, 2.21, but HSE06 can overstate the gaps of such compounds, so either may be the nearer.", "The remaining notes are on the crystal's structure and ground state.", "The crystal's relaxation began in space group C2/c with 16 atoms in the primitive cell, and didn't keep that symmetry."], "on_the_method": {"known_error": "We have no test on magnets or on bands as narrow as its electrons' and holes', whose masses depend strongly on the functional and the U, and whose real carriers often hop as small polarons."}}, "run_times": {"this_property": ["r²SCAN+U single point with band energies, 6 runs (16 atoms, 180 k-points, spin-polarised): from 29 s (bands at 2 k-points) to 3.7 min (bands at 269 k-points) on 16 vCPUs, summing to 13 min.", "BoltzTraP2, band interpolation and Boltzmann transport (16 atoms, 6 bands, 577 irreducible k-points): 6 s on 4 vCPUs (AMD EPYC).", "Together these used 3.5 vCPU-hours."]}}